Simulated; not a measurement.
{"formula": "ZnAs2", "space_group": "P2_1/c", "property": "a U for most anions' p and metals' d shells, and the gap", "method": {"name": "ACBN0, starting from the crystal as relaxed in r²SCAN", "program": "Octopus 16.4; Quantum ESPRESSO 7.5", "run_in": "PBEsol+U by ACBN0", "as_run": ["Octopus calculated a U, less its J, for each shell below, from its own orbitals and occupations by ACBN0, self-consistently in PBEsol, without spin or spin–orbit coupling and with no atom moved."], "by_quantity": ["band gap: PBEsol with ACBN0's U's"], "in_general": "ACBN0 gives most anions' p shells and most metals' filled or filling d shells a U, from their Hartree–Fock energy, self-consistently in PBEsol without spin–orbit coupling. Its orbitals aren't orthogonalised, which can change gaps by 1 eV. A magnet starts from its ground state's order, and its orbitals' states aren't searched. On 67 crystals, four magnetic, our tests missed measured gaps by 0.5 eV on average, and by up to 2.4. Octopus calculates the U's and the bands, and Quantum ESPRESSO checks the gap with the same U's. Our own scripts read the gaps from them."}, "notes": ["Octopus calculated a U, less its J, for each shell below, from its own orbitals and occupations by ACBN0, self-consistently in PBEsol, without spin or spin–orbit coupling and with no atom moved.", "The band edges were sought on the k-mesh, and at the ground state's own edges and nearest valleys."], "structure": {"cell": {"a": 9.274, "b": 7.69, "c": 8.015, "beta": 102.48}, "sites": [["Zn", "4e", 0.0817, 0.2493, 0.3946], ["Zn", "4e", 0.3888, 0.6002, 0.2232], ["As", "4e", 0.067, 0.7442, 0.8924], ["As", "4e", 0.2377, 0.5127, 0.4329], ["As", "4e", 0.2434, 0.5082, 0.9364], ["As", "4e", 0.3852, 0.5759, 0.7194]], "relaxed_in": "r²SCAN", "starting_structure": "a measured one from the Crystallography Open Database"}, "values": {"band_gap_by_ACBN0_in_eV": 0.57, "mean_U_of_the_most_electronegative_anion's_p_shell_by_ACBN0_in_eV": 4.3}, "notes_on_the_results": {"notes": ["Hubbard U: Zn1 3d 17.66, Zn2 3d 17.64, As1 4p 4.08, As2 4p 4.36, As3 4p 4.32 and As4 4p 4.35 eV. No other shell gets one. A state counts towards a U by its share on that shell, so the U is smaller, often by half, where the shell's band mixes with another.", "Band gap: those U's give 0.57 eV (Quantum ESPRESSO, which checks it, gives 0.58 eV). It is direct. In plain PBEsol, on the same structure, the gap is 0.21 eV."]}, "run_times": {"this_calculation": ["Octopus, PBEsol ACBN0 self-consistent DFT+U ground state with a second run without U (24 atoms, 2×2×2 k-mesh, 46×48×56 real-space grid): 5.7 h on 32 vCPUs (Intel Xeon)."]}}